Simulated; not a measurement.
{"formula": "ZrTaMnRu", "space_group": "P4mm", "property": "electric field gradients and quadrupole couplings", "method": {"name": "r²SCAN", "program": "dft", "known_error": "In our tests on 74 crystals, 83 quadrupole couplings of various elements lay typically 10% from the measured ones, and within 25% four times in five, though small ones can be far off."}, "notes": ["The gradients are for atoms at rest. Vzz is the tensor's principal value of largest size. A coupling is the size of eQVzz/h, for the isotope's tabulated quadrupole moment Q (Stone, IAEA, INDC(NDS)-0833, 2021).", "Spin–orbit coupling is left out, which can move the gradients at and beside Ta. In our tests it moved some heavy elements' by next to nothing, and Bi's in Bi₂Se₃ by over half."], "caution": "Some of these results are doubtful; see the notes after them.", "structure": {"cell": {"a": 3.146, "c": 6.364}, "sites": [["Zr", "1a", 0, 0, 0], ["Ta", "1a", 0, 0, 0.4831], ["Mn", "1b", 0.5, 0.5, 0.257], ["Ru", "1b", 0.5, 0.5, 0.7309]], "relaxed_in": "r²SCAN", "starting_structure": "a calculated one from the Alexandria database"}, "values": {"sites": {"Zr": {"Vzz_1e21_V_per_m2": -1.01, "asymmetry": 0.0, "isotope": "91Zr", "quadrupole_coupling_size_MHz": 4.32, "highest_NQR_line_MHz": 1.3}, "Ta": {"Vzz_1e21_V_per_m2": -0.59, "asymmetry": 0.0, "isotope": "181Ta", "quadrupole_coupling_size_MHz": 45.3, "highest_NQR_line_MHz": 9.71}, "Mn": {"Vzz_1e21_V_per_m2": 1.16, "asymmetry": 0.0, "Vzz_axis": "along c", "isotope": "55Mn", "quadrupole_coupling_size_MHz": 9.24, "highest_NQR_line_MHz": 2.77}, "Ru": {"Vzz_1e21_V_per_m2": -0.01}}}, "ground_state": {"method": "r²SCAN", "program": "dft", "energy_above_hull_meV_per_atom": 96, "magnetic_order": "none"}, "notes_on_the_results": {"notes": ["By Löwdin's projections, Mn's d orbitals hold 6.00 electrons, and dxy + dx²−y² − (dxz + dyz)/2 − dz² is −0.03, with z along the axis of Vzz. These counts move charge from anions to cations, so they compare only between sites with like neighbours, and to about 0.03 electron. A positive imbalance makes Vzz more positive, but uneven p orbitals, which aren't counted, often outweigh it.", "At Zr, Ta and Ru, a coarser mesh of k-points may change the gradient by up to a quarter, or by 0.04 × 10²¹ V/m² where it is small.", "At Ru the asymmetry comes out as 0.00, and 101Ru's coupling and highest NQR line as 0.13 and 0.039 MHz. Only Vzz is given as a value, and it shows only that the gradient is near zero, since in a metal so small a one may be mostly the k-mesh's noise."]}, "run_times": {"this_property": ["r²SCAN single point with electric field gradients (4 atoms, 15,552 k-points): 36 s on 16 vCPUs (AMD EPYC).", "r²SCAN single point with electric field gradients (4 atoms, 5,832 k-points): 31 s on 4 vCPUs (AMD EPYC).", "r²SCAN single point (4 atoms, 3,150 k-points): 28 s on 4 vCPUs (AMD EPYC).", "Together these used 14 vCPU-minutes."]}}